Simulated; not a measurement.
{"formula": "RhPdPt2", "space_group": "P4/mmm", "property": "plasma frequency and Fermi velocity", "method": {"name": "r²SCAN", "program": "The DFT code and BoltzTraP2 26.3.1", "known_error": "In our tests on 28 metals, its plasma frequencies missed the measured ones by 13% in the median and were mostly too high, most of all in the magnets Fe and FeSn, at 1.7 and 2.6 times the measured."}, "notes": ["The sums over the Fermi surface are at 300 K, without spin–orbit coupling. The plasma frequency is Drude's, unscreened. All electrons are taken to have one mean free path λ, which isn't calculated. Correlations that make electrons heavier are left out.", "These are the figures of the magnetic order that is given, and can change much with that order.", "The remaining notes are on the crystal's structure and ground state.", "The magnetic orders were compared without spin–orbit coupling, which is strong on Rh, and can change which is lowest.", "r²SCAN can give a metal moments that are too large, or that the real one lacks, and can choose the wrong order."], "caution": "Some of these results are doubtful; see the notes after them.", "values": {"plasma_frequency_eV": 7.4, "rms_fermi_velocity_1e5_m_per_s": 4.78, "resistivity_times_mean_free_path_1e-16_ohm_m2": 4.89, "lowest_plasma_frequency_eV": 7.28, "highest_plasma_frequency_eV": 7.47, "resistivity_times_mean_free_path_along_best_axis_1e-16_ohm_m2": 4.83, "resistivity_times_mean_free_path_along_worst_axis_1e-16_ohm_m2": 5.0, "spin_polarisation_of_current_percent": -8}, "structure": {"cell": {"a": 3.902, "c": 3.902}, "sites": [["Rh", "1a", 0, 0, 0], ["Pd", "1c", 0.5, 0.5, 0], ["Pt", "2e", 0, 0.5, 0.5]], "relaxed_in": "r²SCAN", "starting_structure": "a calculated one from the Alexandria database"}, "ground_state": {"method": "r²SCAN", "program": "dft", "energy_above_hull_meV_per_atom": 34, "magnetic_order": "ferromagnetic"}, "notes_on_the_results": {"notes": ["The plasma frequency is 7.47 eV in the ab plane and 7.28 along c, with a root mean square of 7.40.", "The resistivity times λ is 4.83 × 10⁻¹⁶ Ω m² in the ab plane and 5.00 along c, with a harmonic mean of 4.89.", "The mean plasma frequency is 5.03 eV for the majority spin and 5.44 eV for the minority spin, which add in squares. In these sums the two spins have 0.51 and 0.85 states per eV and atom, with root-mean-square velocities of 5.31 and 4.43 × 10⁵ m/s. With one relaxation time, the current's spin polarisation is 8%, in favour of the minority spin.", "A check of the slopes at some points suggests that the interpolation makes the plasma frequency about 5% too low."]}, "run_times": {"this_property": ["r²SCAN single point with band energies, 36 runs (4 atoms, 3,456 k-points, spin-polarised): from 7 s (bands at 128 k-points) to 29 s (bands at 833 k-points) on 16 vCPUs, summing to 9.2 min.", "BoltzTraP2, band interpolation and Boltzmann transport, 4 runs (4 atoms, 20 bands): from 23 s (320 irreducible k-points) to 55 s (2,028 irreducible k-points) on 4 vCPUs (Intel Xeon), summing to 2.2 min.", "BoltzTraP2, band interpolation and Boltzmann transport, 2 runs (4 atoms, 20 bands): 2.7 min (5,508 irreducible k-points) and 26 min (15,000 irreducible k-points) on 32 vCPUs (AMD EPYC).", "Together these used 18 vCPU-hours."]}}